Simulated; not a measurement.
{"formula": "TlSc(BO3)2", "space_group": "R-3", "property": "spin–orbit splittings at the band edges", "method": {"name": "r²SCAN with spin–orbit coupling", "program": "dft", "known_error": "In our tests on 11 semiconductors with no atom heavier than tellurium, r²SCAN's split-off energies were typically 5% under the measured ones (in Carrier and Wei, arXiv:cond-mat/0403409), while its gaps are usually too narrow, and its spin splittings have had only one test against measurement (Sakano et al., arXiv:1205.3005)."}, "notes": ["The bands, and so the gap, were made self-consistent with spin–orbit coupling, with no atom moved.", "The crystal has an inversion, which with time reversal keeps every level twofold, so no band's spins are split.", "Coordinates of k are in the reciprocal axes of the conventional cell.", "The remaining notes are on the crystal's structure and ground state.", "The gap in r²SCAN is typically 20 to 30% too narrow, by our tests."], "structure": {"cell": {"a": 4.878, "c": 15.636}, "sites": [["Tl", "3a", 0, 0, 0], ["Sc", "3b", 0, 0, 0.5], ["B", "6c", 0, 0, 0.2478], ["O", "18f", 0.0212, 0.2921, 0.2473]], "relaxed_in": "r²SCAN", "starting_structure": "a calculated one, made by putting other elements into a structure from the Materials Project or the Crystallography Open Database and relaxing it with the learned potential PET-OMat"}, "values": {"r²SCAN_gap_without_the_coupling_eV": 2.9, "r²SCAN_gap_with_the_coupling_eV": 2.91, "valence_top_at": "zone-boundary point k = (0.5, 0, 0.5)", "conduction_bottom_at": "Γ", "valence_spin_splitting_meV": 0, "valence_spin_splitting_coefficient_α_eV_Å": 0, "conduction_spin_splitting_meV": 0, "conduction_spin_splitting_coefficient_α_eV_Å": 0}, "ground_state": {"method": "r²SCAN", "program": "dft", "energy_above_hull_meV_per_atom": 0, "magnetic_order": "none"}, "notes_on_the_results": {"notes": ["Without the coupling, neither edge is a threefold level that lies clear of the other bands, so no split-off energy is given."]}, "run_times": {"this_property": ["r²SCAN+SOC single point with band energies (10 atoms, 98 k-points, with a search for the band edges over many further k-points): 6 s on 16 vCPUs (Intel Xeon)."]}}